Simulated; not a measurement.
{"formula": "ErSi", "space_group": "Cmcm", "property": "relaxed structure and ground state", "method": {"name": "AM05", "program": "VASP 6.6.1", "in_general": "The crystal is relaxed with density functional theory in VASP, a plane-wave PAW code, using AM05, a GGA functional, with spin. DFT starts from a learned potential's guess (PET-MAD or PET-OMat) where that lies near the starting structure, and from the starting structure too where the guess goes far. A few collinear magnetic orders are tried wherever a moment survives, and the relaxation keeps the starting symmetry unless such an order lowers it. All this is at 0 K, for perfectly ordered crystals, without zero-point energy, spin–orbit coupling, a Hubbard U or long-range dispersion forces. VASP gives the energies, forces and stresses, and our own optimiser moves the atoms and the cell, with the stress corrected for the finite cutoff.", "caveats": ["Holding 4f in the core can leave false steps in formation energy against La and Lu, which keep it in the valence. We haven't measured them in AM05. A frozen 4f shell overstates the lanthanides' contraction. In our r²SCAN tests against measured cells, insulators' volumes were typically 2% too large with Pr or Nd and 1 to 2% too small with Dy to Tm, against 0.5% too large with Y, La or Lu.", "Our PAW files hold the 4f electrons of Er in the core, as those of a trivalent ion, so its 4f moments and levels are left out unless a method treats that shell by name."]}, "notes": ["Er is calculated as trivalent, with its 4f electrons held in the core, so their moment and levels are left out.", "Holding 4f in the core can leave false steps in formation energy against La and Lu, which keep it in the valence. We haven't measured them in AM05. A frozen 4f shell overstates the lanthanides' contraction. In our r²SCAN tests against measured cells, insulators' volumes were typically 2% too large with Pr or Nd and 1 to 2% too small with Dy to Tm, against 0.5% too large with Y, La or Lu."], "structure": {"cell": {"a": 4.175, "b": 10.325, "c": 3.763}, "sites": [["Er", "4c", 0, 0.1405, 0.25], ["Si", "4c", 0, 0.423, 0.25]], "relaxed_in": "AM05", "starting_structure": "a measured one from the Crystallography Open Database", "before_relaxation": {"space_group": "Cmcm", "cell": {"a": 4.195, "b": 10.353, "c": 3.779}, "sites": [["Er", "4c", 0, 0.142, 0.25], ["Si", "4c", 0, 0.413, 0.25]]}}, "values": {"volume_Å3_per_atom": 20.28, "density_g_per_cm3": 8.0, "formation_energy_eV_per_atom": -0.904, "band_gap_eV": 0.0, "magnetic_order_without_4f_moments": "none"}, "measured": ["Measured at an unlisted temperature: a = 4.195 Å, b = 10.353 Å and c = 3.779 Å (Thuéry et al., Journal of Magnetism and Magnetic Materials 109, 197, 1992; COD 1528129). The relaxed volume is 1.2% smaller. In the measured cell, the relaxed fractional coordinates put every atom within 0.11 Å of its measured place."], "notes_on_the_results": {"notes": ["Relaxed ErSi: space group Cmcm, 4 atoms in the primitive cell, 20.28 Å³ per atom, 8.00 g/cm³", "Neighbours: Er has 7 Si (4 at 2.89, 1 at 2.92 and 2 at 3.07 Å) and 6 Er (2 at 3.46 and 4 at 3.61 Å). Si has 2 Si at 2.46 Å (100° apart) and 7 Er (4 at 2.89, 1 at 2.92 and 2 at 3.07 Å).", "Formation energy: −0.904 eV per atom, from hcp Er (space group P6_3/mmc) and Si (space group Fd-3m).", "Magnetism: no moments. No lower state came from starting with parallel spins. Er's 4f moment is left out, since its 4f electrons are held in the core.", "Band gap (AM05): none, so it is a metal. The density of states at the Fermi level, averaged over about 0.1 eV, is 0.50 per eV per atom."]}, "run_times": {"this_calculation": ["VASP, AM05 single point, 3 runs (4 atoms, light settings): from 8 s (270 k-points) to 19 s (270 k-points, spin-polarised) on 16 vCPUs, summing to 40 s.", "The learned potential PET-OMat, finite-difference Hessian to precondition DFT's relaxation, 2 runs (4 atoms): 10 to 11 s each on 4 vCPUs (AMD EPYC).", "VASP, AM05 relaxation, 2 runs (4 atoms, 3 steps): 31 s (216 k-points) and 91 s (1,408 k-points) on 16 vCPUs (AMD EPYC).", "VASP, AM05 single point with band energies (4 atoms, 576 k-points, bands at 250 k-points): 40 s on 16 vCPUs (AMD EPYC).", "Together these used 55 vCPU-minutes."]}}